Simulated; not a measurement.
{"formula": "CrTeS4", "space_group": "P2/m", "property": "altermagnetism and spin splitting", "method": {"name": "r²SCAN+rVV10", "program": "dft", "known_error": "Its classing of a given order agreed with a second analysis for all 137 antiferromagnets in our tests, so it is as sure as the calculated order and structure."}, "notes": ["These values belong to the calculated collinear order, which may well not be the real one, and another order would have others.", "The values leave out spin–orbit coupling.", "The remaining notes are on the crystal's structure and ground state.", "r²SCAN+rVV10 can give a metal moments that are too large, or that the real one lacks, and can choose the wrong order."], "caution": "The crystal's structure or ground state is in some doubt; see the notes after the results.", "structure": {"cell": {"a": 6.225, "b": 3.571, "c": 5.688, "beta": 91.7}, "sites": [["Cr", "1a", 0, 0, 0], ["Te", "1e", 0.5, 0.5, 0], ["S", "2m", 0.3134, 0, 0.2528], ["S", "2n", 0.1441, 0.5, 0.7661]], "relaxed_in": "r²SCAN+rVV10", "starting_structure": "a calculated one from the Alexandria database"}, "values": {"is_altermagnet": false, "largest_spin_moment_within_a_sphere_μB": 2.54}, "ground_state": {"method": "r²SCAN+rVV10", "program": "dft", "energy_above_hull_meV_per_atom": 48, "magnetic_order": "antiferromagnetic", "kind_of_order_is_decided_in_this_method": false}, "notes_on_the_results": {"notes": ["In the calculated order, spins are parallel out to 3.57 Å, and opposed in all of the Cr–Cr pairs at 5.69 Å and in none at 6.23 Å. The real crystal's pattern can be another.", "It isn't an altermagnet, since a translation takes one spin's atoms to the other's, which makes the two spins' bands the same at every k-point. None of the orders that were searched is one.", "The remaining notes are on the crystal's structure and ground state.", "The magnetic order is undecided, since the lowest states are too close to rank with confidence.", "The ground state's bands, in r²SCAN+rVV10, touch or overlap only slightly, and that functional can close a real gap."]}}